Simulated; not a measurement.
{"formula": "Mg6Zn5Sn", "space_group": "Immm", "property": "Mössbauer parameters", "of": {"nucleus": "119Sn"}, "method": {"name": "r²SCAN", "program": "dft", "known_error": "In our tests its isomer shifts missed 27 measured ones by 0.12 mm/s on average, and its splittings were typically a quarter off, and too large for tin(II)."}, "notes": ["The parameters are for atoms at rest. Velocities are for the γ ray of 23.87 keV. The splitting has the sign of eQVzz, for the excited level's tabulated quadrupole moment Q of −132 mb (Stone, IAEA, INDC(NDS)-0833, 2021).", "The isomer shift is against CaSnO₃ or SnO₂, from the density at the nucleus by a straight line that is fitted to the measured shifts of 27 sites. How well it ranks similar crystals hasn't been tested.", "Spin–orbit coupling is left out, which can move the gradients at and beside Sn. In our tests it moved some heavy elements' by next to nothing, and Bi's in Bi₂Se₃ by over half.", "Where the asymmetry is near 1, the signs and Vzz's axis say little."], "values": {"sites": {"Sn": {"isomer_shift_mm_per_s": 2.18, "quadrupole_splitting_mm_per_s": 0.28, "Vzz_1e21_V_per_m2": -3.06, "asymmetry": 0.81, "Vzz_axis": "along b"}}}, "structure": {"cell": {"a": 4.215, "b": 8.164, "c": 12.838}, "sites": [["Mg", "4g", 0, 0.2275, 0], ["Mg", "8l", 0, 0.2608, 0.3313], ["Zn", "2b", 0, 0.5, 0.5], ["Zn", "4i", 0, 0, 0.1733], ["Zn", "4j", 0.5, 0, 0.3307], ["Sn", "2c", 0.5, 0.5, 0]], "relaxed_in": "r²SCAN", "starting_structure": "a calculated one from the Alexandria database"}, "ground_state": {"method": "r²SCAN", "program": "dft", "energy_above_hull_meV_per_atom": 118, "magnetic_order": "none"}, "notes_on_the_results": {"notes": ["At Sn, a coarser mesh of k-points changes the quadrupole splitting by 0.06 mm/s.", "By Löwdin's projections, Sn's valence shell holds 1.82 s and 4.12 p electrons, of which the p orbital along the axis of Vzz holds 1.42 electrons, and the two across it 1.35 each on average. These counts move charge from anions to cations, so they compare only between sites with like neighbours, and to about 0.03 electron. In our tests an imbalance of under 0.2 electron followed the gradient poorly. In a few test crystals an s electron was worth about +3.6 mm/s of shift, and a p electron −0.4."]}, "run_times": {"this_property": ["r²SCAN single point with electric field gradients (12 atoms, 864 k-points): 17 s on 16 vCPUs (AMD EPYC).", "r²SCAN single point with electric field gradients (12 atoms, 400 k-points): 27 s on 4 vCPUs (AMD EPYC).", "r²SCAN single point (12 atoms, 400 k-points): 35 s on 4 vCPUs (AMD EPYC).", "Together these used 8.7 vCPU-minutes."]}}